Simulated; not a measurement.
{"formula": "LaBi7Ti6O24", "space_group": "P1", "property": "band gap", "method": {"name": "HSE06, without phonons or spin–orbit coupling, but for the values that name the coupling", "program": "dft", "known_error": "In our tests on 25 oxides of early transition metals to which it gave 2 to 4 eV, HSE06 missed the measured gap, mostly an edge of absorption, by 0.4 eV on average, and was usually too wide."}, "notes": ["The change that spin–orbit coupling makes to the gap is from HSE06 made self-consistent with it.", "HSE06's band edges weren't searched for again with the coupling, so its gap with that may really be narrower.", "Coordinates of k are in the reciprocal axes of the conventional cell."], "caution": "The crystal's structure or ground state is in some doubt; see the notes after the results.", "values": {"band_gap_eV": 3.81, "gap_type": "indirect", "valence_top_at": "zone-boundary point k = (0.5, −0.5, 0)", "conduction_bottom_at": "Γ", "least_direct_gap_eV": 4.1, "least_direct_gap_at": "zone-boundary point k = (0, 0, 0.5)", "band_gap_with_spin_orbit_eV": 3.44, "least_direct_gap_with_spin_orbit_eV": 3.75}, "structure": {"cell": {"a": 5.417, "b": 5.445, "c": 16.851, "alpha": 99.24, "beta": 89.93, "gamma": 90.15}, "sites": [["La", "1a", 0.0083, 0.0007, -0.0017], ["Bi", "1a", 0.0077, 0.8349, 0.7378], ["Bi", "1a", 0.025, 0.094, 0.2939], ["Bi", "1a", 0.4793, 0.5922, 0.2934], ["Bi", "1a", 0.5151, 0.4796, 0.0092], ["Bi", "1a", 0.4967, 0.3342, 0.7378], ["Bi", "1a", 0.5237, 0.1736, 0.4474], ["Bi", "1a", 0.9812, 0.6749, 0.447], ["Ti", "1a", 0.0063, 0.587, 0.1283], ["Ti", "1a", -0.0011, 0.3226, 0.6149], ["Ti", "1a", 0.501, 0.9481, 0.8731], ["Ti", "1a", 0.5021, 0.822, 0.6148], ["Ti", "1a", 0.503, 0.0757, 0.1291], ["Ti", "1a", 0.996, 0.4497, 0.8741], ["O", "1a", 0.0608, 0.4408, 0.7574], ["O", "1a", 0.0596, 0.6429, 0.2334], ["O", "1a", 0.2132, 0.6294, 0.6267], ["O", "1a", 0.2099, 0.2, 0.889], ["O", "1a", 0.2328, 0.3116, 0.0946], ["O", "1a", 0.2757, 0.7113, 0.8923], ["O", "1a", 0.2417, 0.4102, 0.3717], ["O", "1a", 0.2707, 0.8109, 0.0952], ["O", "1a", 0.2614, 0.9097, 0.3716], ["O", "1a", 0.2833, 0.128, 0.6276], ["O", "1a", 0.4359, 0.9337, 0.757], ["O", "1a", 0.4457, 0.1456, 0.2342], ["O", "1a", 0.5546, 0.7784, 0.5108], ["O", "1a", 0.5571, 0.0591, 0.9888], ["O", "1a", 0.7192, 0.37, 0.1164], ["O", "1a", 0.7323, 0.59, 0.65], ["O", "1a", 0.7064, 0.2611, 0.8577], ["O", "1a", 0.7912, 0.7663, 0.8622], ["O", "1a", 0.7417, 0.4103, 0.3713], ["O", "1a", 0.7624, 0.9103, 0.3715], ["O", "1a", 0.7641, 0.0916, 0.6506], ["O", "1a", 0.78, 0.8678, 0.1191], ["O", "1a", 0.9341, 0.5312, 0.9893], ["O", "1a", 0.9466, 0.2756, 0.5108]], "relaxed_in": "r²SCAN", "starting_structure": "a calculated one from the Materials Project"}, "ground_state": {"method": "r²SCAN", "program": "dft", "energy_above_hull_meV_per_atom": 0, "band_gap_eV": 2.83, "band_gap_with_spin_orbit_eV": 2.71, "magnetic_order": "none"}, "notes_on_the_results": {"notes": ["The remaining notes are on the crystal's structure and ground state.", "The ground state's band edges weren't searched for again with spin–orbit coupling, so its gap with that may be too wide."]}, "run_times": {"this_property": ["HSE06 single point with band energies (38 atoms, 30 k-points, bands at 8 k-points): 93 s on 32 vCPUs (AMD EPYC).", "HSE06 single point with band energies (38 atoms, 9 k-points, bands at 2 k-points): 46 s on 16 vCPUs (AMD EPYC).", "HSE06+SOC single point with band energies (38 atoms, 9 k-points, bands at 2 k-points): 2.9 min on 32 vCPUs (AMD EPYC).", "Together these used 2.6 vCPU-hours."]}}